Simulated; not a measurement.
{"formula": "Ga4BiAs3", "space_group": "P-43m", "property": "band gap", "method": {"name": "HSE06, without phonons or spin–orbit coupling, but for the values that name the coupling", "program": "dft"}, "notes": ["The change that spin–orbit coupling makes to the gap is from HSE06 made self-consistent with it.", "In our tests on 16 gaps under 4 eV, HSE06 with the coupling was 0.2 eV narrower than measured on average, and it can be 1 eV narrower in an ionic crystal."], "caution": "Some of these results are doubtful; see the notes after them.", "values": {"band_gap_eV": 0.32, "gap_type": "direct", "valence_top_at": "Γ", "conduction_bottom_at": "Γ", "least_direct_gap_eV": 0.32, "band_gap_with_spin_orbit_eV": 0.0}, "structure": {"cell": {"a": 5.815}, "sites": [["Ga", "4e", 0.2615, 0.2615, 0.2615], ["Bi", "1a", 0, 0, 0], ["As", "3c", 0, 0.5, 0.5]], "relaxed_in": "r²SCAN+rVV10", "starting_structure": "a calculated one from the Materials Project"}, "ground_state": {"method": "r²SCAN+rVV10", "program": "dft", "energy_above_hull_meV_per_atom": 57, "band_gap_eV": 0.0, "band_gap_with_spin_orbit_eV": 0.0, "magnetic_order": "none"}, "notes_on_the_results": {"notes": ["With the coupling, any gap is under 0.05 eV.", "The remaining notes are on the crystal's structure and ground state.", "The ground state's bands, in r²SCAN+rVV10, touch or overlap only slightly, and that functional can close a real gap."], "on_the_method": {"known_error": "In our tests on 27 semiconductors to which it gave under 1 eV, HSE06 missed the measured gap by 0.2 eV on average."}}, "run_times": {"this_property": ["HSE06 single point with band energies, 4 runs (8 atoms, 5×5×5 k-mesh): from 38 s (bands at 3 k-points) to 46 s (bands at 1 k-point) on 16 vCPUs (AMD EPYC), summing to 2.8 min.", "HSE06+SOC single point (8 atoms, 5×5×5 k-mesh): 3.7 min on 16 vCPUs (AMD EPYC).", "Together these used 1.7 vCPU-hours."]}}